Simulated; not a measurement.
{"step": "H2* → 2 H*", "covered_by": "CH*, 4 in the cell, or 3.2 a nm²", "face": "tetragonal MoSi₂(112)", "about": "Part of a network of reactions for the thermal atomic layer deposition of MoSi2 on itself. The slab was cut from the crystal at rev-vdW-DF2's lattice (a = 3.215, c = 7.867 Å), and is 8.3 Å thick, with its lowest 57% of atoms held and Si outermost. In rev-vdW-DF2 it had the lowest surface energy of 19 endings of 9 low-index faces that aren't polar, each in its smallest cell, at chemical potentials midway between those of the film's equilibria with its two neighbouring solids. In rev-vdW-DF2's tests of this slab with Cl, CO and an adatom, a finer k-mesh than the energies' moved an energy of adsorption by up to 0.02 eV (1.8%), a wider cell (where the site was the same) by 0.03 eV (2.3%), and more held layers by 0.09 eV (7.4%), where the percentages are of those energies' mean size. Its outer atoms shift off their symmetric places, in patterns that lie within 0.02 eV a cell of one another. The film is taken to be this form of the crystal, though it may grow in another, or be amorphous.", "method": "Plane-wave PAW DFT in our DFT code. rev-vdW-DF2 made the structures and vibrations, from starts that learned potentials proposed, and r²SCAN+rVV10, optB88-vdW and RPBE are single points on those structures. optB88-vdW is close kin to rev-vdW-DF2, so their agreement shows little. RPBE has no dispersion, so it binds large fragments too weakly, to the slab and to each other. A star marks what is adsorbed. Energies are electronic, with no zero-point energy unless they say so. PET-MAD ran with D3 dispersion. The slab is Mo24Si60, with its lowest 48 atoms held, in a cell of 1.24 nm² by 25 Å, with a dipole correction. Its k-mesh is 2×2 shifted for structures and 3×3 for energies, which are extrapolated from a Gaussian smearing of 0.2 eV. Each energy had a search for lower electronic states. rev-vdW-DF2's also tested for a magnet, and the other methods have spin only where it found one. In a bond or a structure the slab's atoms are marked (s) and the layer's (l), and z is from the slab's highest atom under the layer alone. Atoms count as bonded within 1.22 times the sum of their covalent radii plus 0.1 Å, and hollows of different stacking aren't told apart. Wavenumbers are with the slab held still, so by the reduced mass the stretch of a bond to one of its atoms is too low, by up to about half where that atom is much the lighter. The layer is held still too, so the stretch of a heavy atom's bond to one of its light atoms can be several times too low. The layer's copies are spectators, and whatever the equation names is added to them. Every structure has that same count, which stay whole on the slab but are arranged anew, and its energy is taken against the layer alone, as its own search arranged it, which needn't be the lowest way. What is added can squeeze the spectators into the rest of a small cell, which can cost more than on a wide face at this coverage. Only a metal atom that is added, bare or in a complex, may bond to spectators, and not if one of its ligands is their like. Any other bond to one counts as another species, and so as another step. Whether such a layer would form, or last at a process's temperature, isn't tested here. Each reactant and product is at its lowest found, in a cell of its own with the whole layer. But H2* was sought by landing the free molecule, so a lower form may lie behind a barrier. A path may pass through such a form, and the values still count from the given one.", "the_layer_alone_in_rev-vdW-DF2": {"copies_by_their_bonds": {"C to 1 Mo and 2 Si": 4}}, "search": "The learned potential PET-MAD began 18 scans and 40 guesses with the bonds half made, tried tops in 144 further arrangements of the spectators, and refined the lowest. DFT tried 3 of its lowest paths, and a lower one may exist. Moves between sites, of the spectators too, are taken to be faster than the step.", "known_errors": ["Against 15 barriers of small molecules on Ru, Rh, Ir and NiAl, derived from measurements (three are those of functionals that match molecular beams, one of them RPBE), the mean absolute error was 0.41 eV (46% of the mean size) in rev-vdW-DF2, 0.50 (55%) in r²SCAN+rVV10, 0.35 (39%) in optB88-vdW and 0.16 (18%) in RPBE. On average rev-vdW-DF2 put the 7 from the gas 0.56 eV (77%) too low, the 5 splittings on the surface 0.29 eV (31%) too low and the 3 recombinations 0.28 eV (22%) too high. In rev-vdW-DF2, 29 differences between them of over 0.2 eV (0.87 on average) were 58% off, and 86% had the right sign. So rev-vdW-DF2 missed our pass mark (0.2 eV and 25%, with differences under 50% off and 85% right in sign). RPBE met it. Trends between faces are barely tested. No measured case had a halogen, a precursor or a large ligand, or was on Mo or a silicide.", "That check is of clean faces. Among spectators only two values were checked, water's binding among O on Ru and CO's barrier to burning among O on Rh (with 0.44 of a layer, against the measured 0.5), and the mean absolute error was 0.18 eV (20% of the mean size) in rev-vdW-DF2, 0.33 (37%) in r²SCAN+rVV10, 0.18 (21%) in optB88-vdW and 0.27 (30%) in RPBE. These are too few for a pass.", "A lower arrangement may exist. A fragment that is no step's reactant has seldom had such a start.", "Of 161 random states and tops on covered faces, a search twice as long from another seed found one lower by over 0.1 eV for 29 (18%), by 1.12 eV at most, and only a higher one for 25. It found one for 1 of the 2 that had none.", "In 14 random cases with no spin in the narrower cells, VASP's r²SCAN+rVV10 gave the saddles' heights over their two ends within 0.008 eV of this program's on average (1.0% of their mean size), and 0.04 eV at worst."], "outcome": "The top is a saddle that was converged on DFT's forces, with a negative curvature along its mode. DFT relaxations from its two sides gave the structures before and after it. Those could stop at 0.05 eV/Å, so either may be a shelf and no true minimum.", "top_above_the_reactants_eV": {"covered": {"rev-vdW-DF2": 0.58, "r²SCAN+rVV10": 0.56, "optB88-vdW": 0.62, "RPBE": 0.66, "range": "0.10 eV, 17% of their mean size (0.06 eV without RPBE)"}, "clean": {"rev-vdW-DF2": 0.7, "r²SCAN+rVV10": 0.66, "optB88-vdW": 0.76, "RPBE": 0.78}}, "top_above_the_free_molecule_eV": {"covered": {"rev-vdW-DF2": 0.5, "r²SCAN+rVV10": 0.48, "optB88-vdW": 0.52, "RPBE": 0.68, "range": "0.20 eV, 37% of their mean size (0.04 eV without RPBE)", "signs": "agree"}, "clean": {"rev-vdW-DF2": 0.64, "r²SCAN+rVV10": 0.61, "optB88-vdW": 0.69, "RPBE": 0.8}}, "top_above_the_products_eV": {"covered": {"rev-vdW-DF2": 1.87, "r²SCAN+rVV10": 2.05, "optB88-vdW": 1.94, "RPBE": 1.91, "range": "0.18 eV, 9% of their mean size (0.18 eV without RPBE)"}, "clean": {"rev-vdW-DF2": 1.68, "r²SCAN+rVV10": 1.86, "optB88-vdW": 1.76, "RPBE": 1.75}}, "reaction_energy_eV": {"covered": {"rev-vdW-DF2": -1.29, "r²SCAN+rVV10": -1.49, "optB88-vdW": -1.32, "RPBE": -1.25, "range": "0.24 eV, 18% of their mean size (0.20 eV without RPBE)", "signs": "agree"}, "clean": {"rev-vdW-DF2": -0.98, "r²SCAN+rVV10": -1.19, "optB88-vdW": -1.0, "RPBE": -0.97}}, "rise_of_the_top_from_the_clean_face_eV": {"rev-vdW-DF2": -0.14, "r²SCAN+rVV10": -0.13, "optB88-vdW": -0.17, "RPBE": -0.12, "range": "0.05 eV, 36% of their mean size (0.04 eV without RPBE)", "signs": "agree"}, "rates": {"about": "By transition-state theory, at kT/h over the highest in free energy of the top and the two sides, with no tunnelling, diffusion or count of equivalent paths. Where two fragments meet, a constant is per site, and is to be multiplied by both coverages. The adsorbate's atoms vibrate harmonically on a rigid slab, with imaginary modes and those under 50 cm⁻¹ raised to that, which understates the entropy of what is loosely bound. They leave out the layer's own vibrations and the entropy of its arrangements.", "°C": [200, 300, 400], "forward": {"rev-vdW-DF2_zero_point_change_to_the_top_eV": -0.03, "rev-vdW-DF2_prefactor_over_the_top_at_300_°C_per_s": "4.7e+10", "log10_rate_constant_per_s": {"rev-vdW-DF2": [4.9, 5.8, 6.4], "r²SCAN+rVV10": [5.1, 6.0, 6.6], "optB88-vdW": [4.5, 5.4, 6.1], "RPBE": [4.0, 5.1, 5.8], "range": [1.1, 0.9, 0.8], "range_without_RPBE": [0.6, 0.6, 0.5]}}, "backward": {"rev-vdW-DF2_zero_point_change_to_the_top_eV": -0.1, "rev-vdW-DF2_prefactor_over_the_top_at_300_°C_per_s": "8.5e+12", "log10_rate_constant_per_s": {"rev-vdW-DF2": [-5.9, -2.6, -0.2], "r²SCAN+rVV10": [-7.8, -4.2, -1.6], "optB88-vdW": [-6.6, -3.2, -0.8], "RPBE": [-6.4, -3.0, -0.6], "range": [1.9, 1.6, 1.4], "range_without_RPBE": [1.9, 1.6, 1.4]}}, "from_the_gas": {"about": "Of an ideal gas that is trapped at every collision, and then either leaves or takes this step, on 15 sites a nm². It assumes a free way to where the path begins, which may be a ready hole in the layer, so the real chance may be orders of magnitude lower.", "collisions_per_site_and_s_at_10_Pa": [57000.0, 52000.0, 48000.0], "log10_chance_per_collision_if_the_way_in_is_free": {"rev-vdW-DF2": [-6.9, -6.0, -5.4], "r²SCAN+rVV10": [-6.7, -5.9, -5.3], "optB88-vdW": [-7.2, -6.2, -5.5], "RPBE": [-8.9, -7.7, -6.8], "range": [2.2, 1.8, 1.5], "range_without_RPBE": [0.5, 0.3, 0.2]}}}, "in_rev-vdW-DF2": {"apart": {"H2*": "it lies clear of the slab", "H*": "H to 1 Si"}, "along_the_path": {"before": {"eV_against_the_top_on_the_structures_mesh": -0.58, "parting_H1–H2_Å": 0.75, "bonded": "it lies clear of the slab"}, "top": {"eV_against_the_top_on_the_structures_mesh": 0.0, "parting_H1–H2_Å": 0.93, "bonded": "no bond to the slab"}, "after": {"eV_against_the_top_on_the_structures_mesh": -1.47, "parting_H1–H2_Å": 3.28, "bonded": "H to 1 Si (×2)"}}, "at_the_top": {"bonds_to_the_slab_Å": "none, and the nearest contact is 1.95 Å", "own_bonds_Å": {"H1–H2": 0.93}, "bader_charge_e": -0.23, "bader_charges_e": {"H1": -0.12, "H2": -0.11}, "work_function_eV": {"the_layer_alone": 4.19, "with_it": 4.27}, "wavenumbers_cm-1": "679i 432 609 942 1004 1515", "to_the_nearest_spectators_Å": ["H2–H(l) 2.66", "H1–C(l) 3.27", "H1–C(l) 4.26"], "structure_Å": "H1 0.00 0.00 1.43; H2 0.67 -0.64 1.43; H(l) 3.06 0.52 1.50; C(l) -3.03 0.82 0.52; C(l) 0.08 4.16 0.51"}}, "notes": ["The two faces' tops are bound in unlike ways, so their difference includes a change of path."], "notes_on_the_results": {"doubts": ["The top, with the layer, moves an atom of the slab by about 0.9 Å, so it doesn't simply lie on the face as that was cut."]}, "run_times": ["a search for a fragment's layers with the learned potential PET-MAD (120 atoms): 2,987 s on 16 vCPUs (AMD EPYC).", "anneals by molecular dynamics, and relaxations with a learned potential, and not DFT (92 atoms): 129 s on one shared H100.", "relaxations with a learned potential, and not DFT (92 atoms): 1 s on one shared H100.", "rev-vdW-DF2 relaxation of a slab in our DFT code, 5 runs (92 atoms): 58 to 98 s each on 16 vCPUs (AMD EPYC).", "rev-vdW-DF2 single point on a slab in our DFT code, with a search for lower electronic states, 3 runs (92 to 94 atoms): 34 to 309 s each on 16 vCPUs (AMD EPYC).", "a search for a fragment's poses with the learned potential PET-MAD (86 atoms): 152 s on 16 vCPUs (AMD EPYC).", "a search for a step's saddles with the learned potential PET-MAD, 2 runs (86 to 94 atoms): 1,410 to 1,950 s each on 16 vCPUs (AMD EPYC).", "a search for a fragment's poses among spectators with the learned potential PET-MAD (94 atoms): 182 s on 16 vCPUs (AMD EPYC).", "rev-vdW-DF2 search for a saddle and its ends in our DFT code, with the learned potential PET-MAD choosing the steps (94 atoms): 1,948 s on 16 vCPUs (Intel Xeon).", "r²SCAN+rVV10 single point on a slab in our DFT code, with a search for lower electronic states, 2 runs (92 to 94 atoms): 145 to 241 s each on 16 vCPUs (AMD EPYC, Intel Xeon).", "optB88-vdW single point on a slab in our DFT code, with a search for lower electronic states, 2 runs (92 to 94 atoms): 39 to 59 s each on 16 vCPUs (AMD EPYC).", "RPBE single point on a slab in our DFT code, with a search for lower electronic states, 2 runs (92 to 94 atoms): 47 to 69 s each on 16 vCPUs (AMD EPYC).", "rev-vdW-DF2 force constants of an adsorbate by finite differences in our DFT code (94 atoms): 444 s on 16 vCPUs (Intel Xeon)."]}